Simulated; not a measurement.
{"material": "amorphous Si₆₇Al₂₁Ge₁₂ oxide", "family": "silicate glasses and oxynitrides", "design": {"base": "Si", "second": "Al", "second_percent": 21, "third": "Ge", "third_percent": 12, "fourth": null, "fourth_percent": 0, "nitrogen": 0}, "nominal_atomic_percent": {"Al": 7.25, "Ge": 4.15, "O": 65.46, "Si": 23.14}, "method": "One cell of this glass, which learned potentials quenched from the melt and DFT then relaxed. One cell's values scatter about the glass's. Springs kept the hot anions from pairing. So fast a quench leaves more disorder than a real glass has, and the composition may really crystallise or unmix. VASP then calculated the cells in r²SCAN+rVV10 at one k-point, without spin. A cell counts as relaxed if no force is over 0.15 eV/Å. A learned potential proposes how the ions follow a strain or a field, and directions in which it slides are pinned. That can leave one cell's modulus a fifth too high. The moduli are Voigt's averages, an upper bound. Neighbours are counted within 1.32 times the cation's usual distance to its three nearest anions, and their means are over the cations. The mean bond length averages each kind of bond's median. The formation energy is from the elements' crystals and molecules, whose runs had their own cutoff and k-meshes, with no correction. The electrons' responses are plain r²SCAN's. The spectrum is of independent electrons on a finer mesh, with the empty bands raised by HSE06's shift. Tauc's line is fitted where α is 30,000 to 100,000 per cm, and no gap is given where it ends well below the cells' lowest transitions. The index is at 633 nm, from ε∞ in a finite field, with that spectrum's dispersion.", "check_against_measurements": {"summary": "Against measurements on dense films and bulk glasses of oxides and oxynitrides, this method's mean error, and its root-mean-square error in a change, were: density 1% low and 5% (45 cases); Young's modulus 18% low and 21% (29 cases); index 1% high and 3% (34 cases); dielectric constant κ 3% low and 37% (76 cases); Tauc gap 13% low and 23% (31 cases, and 1 with no value). Over amorphous materials of all sorts, they were 1% high and 2% for 50 bond lengths, and 1% high and 13% for 53 coordination numbers. No formation energy or thermal conductivity was compared.", "properties": {"density": {"bar": "met", "least_change_taken_as_resolved": "12%"}, "Young's modulus": {"bar": "missed, with an error in a change of 21% (23% among films), against a bar of 11% and 64% for predicting no change", "least_change_taken_as_resolved": "26%"}, "refractive index": {"bar": "missed, with an error in a change of 4.1% among films, against a bar of 3.5% and 19% for predicting no change", "least_change_taken_as_resolved": "7%"}, "dielectric constant κ": {"bar": "missed, with an error in a change of 37% (45% among films), against a bar of 15% and 90% for predicting no change", "least_change_taken_as_resolved": "57%"}, "Tauc gap": {"bar": "missed, with an error in a change of 23%, against a bar of 9% and 39% for predicting no change", "least_change_taken_as_resolved": "26%"}, "mean bond length": {"bar": "missed, with an error in a change of 2.7% among films, against a bar of 2% and 22% for predicting no change", "least_change_taken_as_resolved": "4%"}, "mean coordination number": {"bar": "missed, with an error in a change of 13% (15% among films), against a bar of 10% and 69% for predicting no change", "least_change_taken_as_resolved": "17%"}}}, "atoms_in_the_cell": {"Al": 8, "Ge": 4, "O": 66, "Si": 23}, "density_g_per_cm3": 2.549, "youngs_modulus_gpa": 71.013, "mean_coordination": 4.029, "mean_bond_length_angstrom": 1.664, "formation_energy_ev_per_atom": -2.824, "static_dielectric_constant": 4.752, "refractive_index": 1.521, "tauc_gap_ev": 6.105, "bulk_modulus_gpa": 34.964, "shear_modulus_gpa": 30.57, "electronic_dielectric_constant": 2.285, "hse06_gap_between_levels_at_gamma_ev": 5.751, "failures": [], "structure_from_the_learned_potential": {"cubic_cell_side_angstrom": 11.32, "positions_angstrom": {"Al": [[2.168, 10.841, 4.083], [9.276, 3.394, 5.337], [2.998, 6.028, 9.095], [7.074, 6.445, 1.734], [4.328, 4.555, 0.274], [1.195, 10.715, 11.268], [4.444, 7.227, 0.301], [10.139, 4.266, 7.856]], "Ge": [[9.349, 7.835, 3.248], [6.563, 1.094, 1.602], [2.119, 3.537, 2.468], [0.772, 8.585, 9.166]], "O": [[8.554, 9.482, 7.207], [1.49, 5.158, 2.726], [9.741, 0.737, 2.886], [4.258, 0.216, 7.688], [9.614, 7.209, 7.387], [7.144, 0.083, 2.879], [6.272, 2.68, 2.333], [1.237, 9.158, 0.776], [8.556, 10.854, 4.945], [0.995, 10.216, 9.633], [5.102, 3.554, 10.415], [9.047, 3.032, 7.123], [6.385, 9.959, 8.438], [3.559, 5.946, 10.778], [6.505, 7.63, 7.19], [5.58, 7.744, 10.351], [7.676, 3.65, 10.807], [4.938, 6.966, 5.379], [10.597, 2.691, 4.473], [8.854, 9.441, 2.763], [1.068, 2.962, 10.759], [0.473, 8.93, 7.462], [8.046, 0.702, 7.222], [2.604, 2.896, 3.978], [6.792, 2.876, 8.447], [5.165, 2.589, 4.705], [2.261, 1.763, 8.777], [7.753, 6.682, 0.139], [7.832, 1.182, 0.422], [2.886, 7.249, 1.719], [6.619, 5.464, 9.309], [1.092, 9.586, 5.134], [0.557, 2.524, 2.092], [2.773, 0.024, 0.382], [2.657, 9.648, 2.971], [8.705, 6.489, 2.443], [2.376, 4.439, 8.948], [0.05, 0.611, 0.365], [4.297, 10.245, 9.847], [6.121, 7.274, 3.003], [4.16, 6.334, 7.827], [0.839, 0.566, 3.83], [9.94, 2.81, 0.402], [10.586, 7.851, 9.783], [4.007, 9.07, 0.741], [7.818, 2.97, 4.56], [3.298, 3.538, 1.251], [5.444, 5.811, 1.024], [8.96, 1.809, 9.456], [7.998, 7.754, 9.197], [9.888, 4.997, 6.085], [0.166, 7.017, 5.645], [11.114, 8.081, 3.286], [1.799, 11.319, 6.85], [1.989, 7.422, 9.259], [9.598, 5.376, 9.086], [3.193, 2.214, 6.392], [3.962, 5.611, 3.439], [5.342, 0.188, 0.754], [6.295, 4.894, 3.956], [4.265, 8.916, 7.336], [0.153, 3.318, 8.265], [2.172, 7.333, 4.193], [10.534, 11.082, 6.573], [3.552, 0.458, 4.481], [8.969, 7.393, 4.929]], "Si": [[2.885, 1.06, 7.474], [0.099, 2.183, 0.442], [3.662, 2.012, 4.854], [7.333, 8.761, 7.942], [6.387, 3.26, 3.894], [0.781, 8.024, 4.558], [4.165, 10.655, 0.069], [0.615, 10.273, 6.641], [1.485, 3.159, 9.16], [2.589, 6.305, 3.04], [6.862, 6.822, 10.168], [2.554, 8.885, 1.603], [4.762, 10.133, 8.314], [5.369, 6.255, 3.991], [8.928, 10.877, 6.493], [9.953, 6.651, 5.947], [8.139, 2.05, 8.08], [11.035, 1.58, 3.416], [6.485, 3.889, 9.718], [8.605, 2.354, 10.961], [9.552, 6.97, 8.963], [4.888, 7.42, 6.943], [8.619, 10.94, 3.335]]}}, "structure_relaxed_by_dft": {"cubic_cell_side_angstrom": 11.289, "positions_angstrom": {"Al": [[2.167, 10.811, 4.084], [9.257, 3.391, 5.317], [2.998, 6.021, 9.079], [7.055, 6.402, 1.735], [4.316, 4.53, 0.274], [1.168, 10.694, 11.24], [4.43, 7.201, 0.317], [10.11, 4.246, 7.829]], "Ge": [[9.321, 7.81, 3.229], [6.543, 1.088, 1.596], [2.105, 3.526, 2.467], [0.772, 8.573, 9.153]], "O": [[8.555, 9.451, 7.208], [1.47, 5.149, 2.717], [9.706, 0.735, 2.87], [4.271, 0.229, 7.665], [9.603, 7.179, 7.385], [7.111, 0.086, 2.886], [6.253, 2.682, 2.308], [1.223, 9.123, 0.754], [8.557, 10.775, 4.923], [0.968, 10.217, 9.6], [5.053, 3.539, 10.356], [9.026, 3.014, 7.09], [6.374, 9.923, 8.439], [3.544, 5.922, 10.761], [6.503, 7.608, 7.171], [5.562, 7.719, 10.337], [7.62, 3.629, 10.779], [4.928, 6.951, 5.359], [10.579, 2.688, 4.464], [8.824, 9.408, 2.712], [1.064, 2.963, 10.734], [0.475, 8.903, 7.443], [8.009, 0.693, 7.184], [2.578, 2.898, 3.983], [6.764, 2.862, 8.406], [5.15, 2.609, 4.681], [2.275, 1.762, 8.776], [7.742, 6.652, 0.146], [7.816, 1.161, 0.418], [2.889, 7.228, 1.715], [6.598, 5.447, 9.271], [1.091, 9.569, 5.125], [0.547, 2.519, 2.085], [2.747, 0.027, 0.39], [2.633, 9.622, 2.962], [8.683, 6.435, 2.454], [2.35, 4.446, 8.911], [0.024, 0.616, 0.368], [4.256, 10.208, 9.813], [6.096, 7.275, 2.971], [4.168, 6.314, 7.82], [0.841, 0.563, 3.815], [9.899, 2.829, 0.403], [10.568, 7.819, 9.776], [3.989, 9.046, 0.735], [7.805, 2.962, 4.533], [3.291, 3.517, 1.255], [5.44, 5.769, 1.021], [8.935, 1.807, 9.424], [7.981, 7.723, 9.183], [9.853, 4.985, 6.066], [0.171, 6.997, 5.63], [11.088, 8.062, 3.271], [1.815, 0.002, 6.835], [2.021, 7.44, 9.241], [9.564, 5.336, 9.076], [3.191, 2.227, 6.384], [3.954, 5.587, 3.428], [5.326, 0.177, 0.744], [6.299, 4.898, 3.915], [4.261, 8.895, 7.306], [0.149, 3.291, 8.239], [2.178, 7.319, 4.188], [10.513, 11.074, 6.569], [3.552, 0.465, 4.468], [8.947, 7.405, 4.925]], "Si": [[2.893, 1.069, 7.464], [0.085, 2.189, 0.441], [3.655, 2.021, 4.844], [7.331, 8.734, 7.935], [6.378, 3.261, 3.867], [0.784, 8.009, 4.548], [4.14, 10.625, 0.065], [0.62, 10.255, 6.634], [1.48, 3.153, 9.137], [2.581, 6.285, 3.037], [6.843, 6.794, 10.146], [2.537, 8.86, 1.594], [4.754, 10.108, 8.29], [5.359, 6.248, 3.969], [8.91, 10.84, 6.472], [9.925, 6.638, 5.934], [8.113, 2.038, 8.044], [11.001, 1.572, 3.406], [6.446, 3.872, 9.674], [8.573, 2.348, 10.928], [9.53, 6.934, 8.96], [4.886, 7.397, 6.922], [8.592, 10.899, 3.315]]}}, "run_times": ["melt and quench on the learned potential PET-MAD-S 1.6 (with VASP's single points, to correct its pressure), 6 runs (96 to 104 atoms): 6,699 to 13,053 s each on 4 vCPUs (AMD EPYC).", "r²SCAN+rVV10 relaxation in VASP, 5 runs (96 to 104 atoms): 429 to 1,293 s each on 16 vCPUs (AMD EPYC, Intel Xeon).", "r²SCAN response to a field in VASP, 4 runs (96 to 101 atoms): 1,218 to 3,727 s each on 16 vCPUs (AMD EPYC).", "r²SCAN+rVV10 force constants in VASP, 4 runs (96 to 101 atoms): 1,364 to 2,256 s each on 16 vCPUs (AMD EPYC, Intel Xeon).", "r²SCAN+rVV10 elastic constants in VASP, 5 runs (96 to 104 atoms): 1,347 to 4,016 s each on 16 vCPUs (AMD EPYC).", "HSE06 levels in VASP, 4 runs (96 to 101 atoms): 163 to 214 s each on 16 vCPUs (AMD EPYC, Intel Xeon).", "r²SCAN optical spectrum in VASP, 4 runs (96 to 101 atoms): 475 to 686 s each on 16 vCPUs (AMD EPYC).", "r²SCAN response to a field in VASP (again, by damped steps, as the Born charges had missed their sum rule), 2 runs (96 to 101 atoms): 1,460 to 2,218 s each on 16 vCPUs (AMD EPYC, Intel Xeon).", "r²SCAN+rVV10 relaxation in VASP, with no result as it passed its time limit: 39,604 s on 16 vCPUs (AMD EPYC)."]}